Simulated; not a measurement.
{"formula": "ZnFeSnF6", "space_group": "C2", "property": "spontaneous polarisation and its reversal", "method": {"name": "r²SCAN+U (U = 2.5 eV on Fe), by the Berry phase along a path from a relaxed non-polar structure, at 0 K", "program": "The DFT code, with our own scripts for that structure, the path, the branch and the barrier", "known_error": "The error of these figures isn't known, since our tests against measurement counted no such run."}, "notes": ["Of three far references that were found, DFT was given only the two that a learned potential, PET-OMat, chose after relaxing each itself. No value here is the potential's.", "References were sought only in the crystal's primitive cell. An antipolar order that needs a larger cell wasn't tried, and could lie far lower, even below the crystal.", "The search can miss a real ferroelectric, as in our tests it did NaNO₂, which reverses by turning its groups.", "Where a cation has a lone pair, as Pb, Bi and Sn can, r²SCAN can greatly overstate the polar distortion, as it did in PbTiO₃ and Sn₂P₂S₆.", "The values leave out spin–orbit coupling.", "The remaining notes are on the crystal's structure and ground state.", "In our tests on five chlorides and bromides, the gap in r²SCAN with a U was up to 1.5 eV too narrow. We have tested no fluoride, whose gap may be several eV too narrow.", "r²SCAN+U can choose the wrong magnetic order, or give one to a crystal that really has none."], "caution": "Some of these results are doubtful; see the notes after them.", "values": {"spontaneous_polarisation_μC_per_cm2": null, "switching_barrier_upper_bound_meV_per_atom": null, "polar_well_depth_upper_bound_meV_per_atom": null, "ideal_switching_field_upper_bound_MV_per_cm": null}, "structure": {"cell": {"a": 5.347, "b": 9.553, "c": 5.071, "beta": 90.33}, "sites": [["Zn", "2a", 0, 0, 0], ["Fe", "2a", 0, 0.6714, 0], ["Sn", "2b", 0, 0.3464, 0.5], ["F", "4c", 0.1396, 0.8428, 0.7823], ["F", "4c", 0.1766, 0.5092, 0.7669], ["F", "4c", 0.1854, 0.1474, 0.7973]], "relaxed_in": "r²SCAN+U (U = 2.5 eV on Fe)", "starting_structure": "a calculated one from the Alexandria database"}, "ground_state": {"method": "r²SCAN+U", "program": "dft", "energy_above_hull_meV_per_atom": 60, "magnetic_order": "ferromagnetic", "kind_of_order_is_decided_in_this_method": false}, "notes_on_the_results": {"notes": ["This run failed a check, so its figures are only in these notes, as calculated, and aren't given as values. The route that was found is so long and so high that it says little of the crystal's own polarisation.", "The polarisation came out as 10.2 μC/cm², along +b. The polarisation is the change from the reference, a non-polar structure halfway to the reversed crystal, on the one branch that the Berry phase follows over 10 points of a path from there to the crystal, which are interpolated and not relaxed. It is the charge that this route carries, and one that moves other atoms, or turns whole molecules, can give another size or the opposite sign.", "Relaxed with its symmetry held, the reference has space group P-1, and came out 132 meV per atom above the crystal.", "With its own axes and origin, it has a = 5.498 Å, b = 5.51 Å, c = 5.514 Å, alpha = 68.67°, beta = 75.31° and gamma = 69.94°, with Zn at 1a (0, 0, 0), Fe at 1c (0, 0.5, 0), Sn at 1h (0.5, 0.5, 0.5), F at 2i (0.1242, 0.7946, 0.7146), F at 2i (0.2063, 0.6264, 0.2034) and F at 2i (0.2833, 0.1967, 0.8609).", "From the reference to the crystal, the crystal's sites move along the polarisation by Zn +0.80, Fe +0.05, Sn −0.67, F1 −0.16, F2 +0.34 and F3 −0.18 Å, measured from the mean of the F atoms. The largest shift in any direction is 1.56 Å, of Zn.", "Barrier to reversal: at most 279 meV per atom, at 49% of the way from the crystal to the reference. The points between the two are interpolated and not relaxed, so the hump may be far smaller or absent on a better path, and another route could be easier. Without the hump, the barrier would be the reference's own height.", "No switching field is given, since the polarisation, as interpolated over 8 even steps, grows only slowly along part of the path, or falls there.", "The path has a gap at every point that was calculated, and the reference's is 2.93 eV.", "Another reference, in space group P-1, lies 119 meV per atom above the crystal. It gives no polarisation, since a point on the way to it couldn't be calculated.", "The lowest reference did relax, but we give no depth for the polar well where a calculation on its route failed or is in doubt.", "The search found only far references, which take a large shear, or a shift of over 1.2 Å for some atom or 0.56 Å as a root mean square. A real crystal may well not switch by so long a route.", "With a U this crystal's electrons have several states, which weren't searched again in the reference. That could therefore lie lower, so its energy, the well's depth and the field aren't given as values. Where a reference slides back into the crystal, it is relaxed again from a symmetric filling of the orbitals, which can leave it tens of meV per atom too high.", "The remaining notes are on the crystal's structure and ground state.", "The magnetic order is undecided, since the lowest states are too close to rank with confidence.", "The gap depends on the order: in r²SCAN+U and on the same k-points, another state, with opposed spins and no net moment, has a gap that is 0.09 eV wider."]}, "run_times": {"this_property": ["The learned potential PET-OMat, screening of polarisation-switching paths (9 atoms, 3 paths): 19 s on 4 vCPUs (Intel Xeon).", "r²SCAN+U relaxation, 6 runs (9 atoms, spin-polarised): from 9 s (72 k-points, 2 steps) to 68 s (90 k-points, 15 steps) on 16 vCPUs, summing to 3.0 min.", "r²SCAN+U single point with band energies, 5 runs (9 atoms, 288 k-points, spin-polarised): from 15 s (bands at 61 k-points) to 41 s (bands at 30 k-points) on 16 vCPUs, summing to 2.3 min.", "r²SCAN+U single point with Berry-phase polarisation, 12 runs (9 atoms, 5×5×5 k-mesh, spin-polarised): 8 to 41 s each on 16 vCPUs, summing to 3.8 min.", "r²SCAN+U single point with Berry-phase polarisation, 3 runs (9 atoms, 5×5×5 k-mesh, spin-polarised): 49 to 66 s each on 4 vCPUs (Intel Xeon), summing to 2.8 min.", "r²SCAN+U single point with Berry-phase polarisation, with its SCF unconverged, 2 runs (9 atoms, 5×5×5 k-mesh, spin-polarised): 2.5 to 4.7 min each on 16 vCPUs (Intel Xeon).", "Together these used 4.6 vCPU-hours."]}}